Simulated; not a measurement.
{"series": "Responses to fields and strains: HfO2 with 2n Tb on cation sites and n anion vacancies, in a cell of 32 formula units, stress-free", "what_changes": "the number n", "about": "These values are gathered from the members' own records, and the series may have further members that aren't given here. A pair of members is compared in the methods that have both. The methods disagree on it if two put it in opposite orders, each by more than any stated margin, and it's otherwise too close to tell if one is within that margin. Signs are counted likewise. A percentage is null where the mean size is within the margin. Agreement between methods doesn't show that they're right.", "quantities": [{"quantity": "the polar phase's mean static permittivity", "methods_and_checks": ["DFT, for one domain at 0 K, from structures that the learned potential PET-MAD proposed. Each functional has its own relaxations. Against measurements, the static permittivity of stress-free cells in r²SCAN+rVV10 had errors of −31 to +145% (8 values) in HfO2 and its alloys and −11 to +27% (6 values) in ZrO2 and its alloys."], "members": [{"member": "n = 0 (Hf32O64)", "r²SCAN+rVV10": 20.9, "r²SCAN": 21.6, "PBEsol": 22.3, "LDA": 21.1, "HSE06": 20.8}, {"member": "n = 1 (Hf30Tb2O63)", "r²SCAN+rVV10": 21.2, "r²SCAN": 21.9, "PBEsol": 22.5, "LDA": 21.3, "HSE06": 21.1}, {"member": "n = 2 (Hf28Tb4O62)", "r²SCAN+rVV10": 22.1, "r²SCAN": 22.4, "PBEsol": 23.6, "LDA": 22.6, "HSE06": 21.8}, {"member": "n = 3 (Hf26Tb6O61)", "note": "In every method the polar cell lies 37% of the way from the pure phase to the antipolar phase, so its piezoelectric constants can be far from an undistorted one's.", "r²SCAN+rVV10": 24.1, "r²SCAN": 24.6}], "agreement": {"margin": 0.2, "all methods": {"on_each_member's_sign": {"agree": 4, "disagree": 0}, "on_each_pair's_order": {"agree": 5, "disagree": 0, "too_close_to_tell": 1}}, "r²SCAN against r²SCAN+rVV10": {"on_each_member's_sign": {"agree": 4, "disagree": 0}, "on_each_pair's_order": {"agree": 6, "disagree": 0}, "mean_difference": 0.55, "mean_absolute_difference_as_percent_of_the_mean_size": 2.5, "mean_absolute_difference_in_changes_between_members_as_percent_of_their_mean_size": 13.3}, "PBEsol against r²SCAN+rVV10": {"on_each_member's_sign": {"agree": 3, "disagree": 0}, "on_each_pair's_order": {"agree": 2, "disagree": 0, "too_close_to_tell": 1}, "mean_difference": 1.4, "mean_absolute_difference_as_percent_of_the_mean_size": 6.5, "mean_absolute_difference_in_changes_between_members_as_percent_of_their_mean_size": 16.7}, "LDA against r²SCAN+rVV10": {"on_each_member's_sign": {"agree": 3, "disagree": 0}, "on_each_pair's_order": {"agree": 2, "disagree": 0, "too_close_to_tell": 1}, "mean_difference": 0.267, "mean_absolute_difference_as_percent_of_the_mean_size": 1.2, "mean_absolute_difference_in_changes_between_members_as_percent_of_their_mean_size": 33.3}, "HSE06 against r²SCAN+rVV10": {"on_each_member's_sign": {"agree": 3, "disagree": 0}, "on_each_pair's_order": {"agree": 3, "disagree": 0}, "mean_difference": -0.167, "mean_absolute_difference_as_percent_of_the_mean_size": 0.8, "mean_absolute_difference_in_changes_between_members_as_percent_of_their_mean_size": 16.7}}}, {"quantity": "the polar phase's e33, in C/m²", "methods_and_checks": ["DFT, for one domain at 0 K, from structures that the learned potential PET-MAD proposed. Each functional has its own relaxations. Signs are for an axis along the polarisation, as counted from the fluorite structure. This quantity wasn't checked against measurements in HfO2 or ZrO2."], "members": [{"member": "n = 0 (Hf32O64)", "r²SCAN+rVV10": -1.4, "r²SCAN": -1.27, "PBEsol": -1.34, "LDA": -1.47, "HSE06": -1.3}, {"member": "n = 1 (Hf30Tb2O63)", "r²SCAN+rVV10": -1.4, "r²SCAN": -1.26, "PBEsol": -1.31, "LDA": -1.45, "HSE06": -1.25}, {"member": "n = 2 (Hf28Tb4O62)", "r²SCAN": -0.74, "PBEsol": -0.68, "LDA": -0.85, "HSE06": -0.69}, {"member": "n = 3 (Hf26Tb6O61)", "note": "In every method the polar cell lies 37% of the way from the pure phase to the antipolar phase, so its piezoelectric constants can be far from an undistorted one's.", "r²SCAN": -0.76}]}, {"quantity": "the polar phase's d33 with its plane clamped, in pm/V", "methods_and_checks": ["DFT, for one domain at 0 K, from structures that the learned potential PET-MAD proposed. Each functional has its own relaxations. Signs are for an axis along the polarisation, as counted from the fluorite structure. This quantity wasn't checked against measurements in HfO2 or ZrO2."], "members": [{"member": "n = 0 (Hf32O64)", "r²SCAN+rVV10": -3.42, "r²SCAN": -3.1, "PBEsol": -3.42, "LDA": -3.64, "HSE06": -3.11}, {"member": "n = 1 (Hf30Tb2O63)", "r²SCAN+rVV10": -3.63, "r²SCAN": -3.26, "PBEsol": -3.53, "LDA": -3.77, "HSE06": -3.17}, {"member": "n = 2 (Hf28Tb4O62)", "r²SCAN": -1.79, "PBEsol": -1.49, "LDA": -1.99, "HSE06": -1.6}, {"member": "n = 3 (Hf26Tb6O61)", "note": "In every method the polar cell lies 37% of the way from the pure phase to the antipolar phase, so its piezoelectric constants can be far from an undistorted one's.", "r²SCAN": -2.09}]}, {"quantity": "the tetragonal phase's mean static permittivity", "methods_and_checks": ["DFT, for one domain at 0 K, from structures that the learned potential PET-MAD proposed. Each functional has its own relaxations. Against measurements, the static permittivity of stress-free cells in r²SCAN+rVV10 had errors of −31 to +145% (8 values) in HfO2 and its alloys and −11 to +27% (6 values) in ZrO2 and its alloys."], "members": [{"member": "n = 0 (Hf32O64)", "r²SCAN+rVV10": 79.6, "r²SCAN": 122.1, "PBEsol": 85.4, "LDA": 56.2, "HSE06": 81.3}, {"member": "n = 1 (Hf30Tb2O63)", "note": "In r²SCAN and HSE06 the tetragonal cell has distorted with the cell's own period, and only 42 to 57% of the Hf and Zr that could have eight bonds keep them. That can halve its permittivity. The other methods are in a less distorted form. The tetragonal phase's atoms moved further after its cell was relaxed, which leaves a stress of 1.6 GPa in r²SCAN.", "r²SCAN+rVV10": 63.6, "r²SCAN": 44.0, "PBEsol": 60.8, "LDA": 42.1, "HSE06": 39.6}, {"member": "n = 2 (Hf28Tb4O62)", "note": "In every method the tetragonal cell has distorted with the cell's own period, and only 33 to 67% of the Hf and Zr that could have eight bonds keep them. That can halve its permittivity. In r²SCAN+rVV10 the tetragonal cell would deform if it were wholly free, so its permittivity is only that of a held cell. The other methods weren't tested for that.", "PBEsol": 35.6, "LDA": 32.3, "HSE06": 37.6}, {"member": "n = 3 (Hf26Tb6O61)", "note": "In r²SCAN+rVV10 it's nearer to the cubic phase than to the tetragonal one. In every method the tetragonal cell has distorted with the cell's own period, and only 31 to 43% of the Hf and Zr that could have eight bonds keep them. That can halve its permittivity. The tetragonal phase's ions don't respond linearly to fields of ±1 MV/cm in r²SCAN+rVV10, so its linear values may hold only for much smaller ones.", "r²SCAN": 53.8, "PBEsol": 29.8, "LDA": 27.8, "HSE06": 37.2}]}, {"quantity": "the monoclinic phase's mean static permittivity", "methods_and_checks": ["DFT, for one domain at 0 K, from structures that the learned potential PET-MAD proposed. Each functional has its own relaxations. Against measurements, the static permittivity of stress-free cells in r²SCAN+rVV10 had errors of −31 to +145% (8 values) in HfO2 and its alloys and −11 to +27% (6 values) in ZrO2 and its alloys."], "members": [{"member": "n = 0 (Hf32O64)", "r²SCAN+rVV10": 17.3, "r²SCAN": 17.6, "PBEsol": 18.2, "LDA": 17.5, "HSE06": 17.0}, {"member": "n = 1 (Hf30Tb2O63)", "r²SCAN+rVV10": 17.1, "r²SCAN": 17.5, "PBEsol": 18.0, "LDA": 17.2, "HSE06": 16.8}, {"member": "n = 2 (Hf28Tb4O62)", "r²SCAN+rVV10": 17.2, "r²SCAN": 17.7, "PBEsol": 18.2, "LDA": 17.3, "HSE06": 17.0}, {"member": "n = 3 (Hf26Tb6O61)", "r²SCAN+rVV10": 16.9, "r²SCAN": 17.3, "PBEsol": 17.7, "LDA": 16.9, "HSE06": 16.7}], "agreement": {"margin": 0.2, "all methods": {"on_each_member's_sign": {"agree": 4, "disagree": 0}, "on_each_pair's_order": {"agree": 2, "disagree": 0, "too_close_to_tell": 4}}, "r²SCAN against r²SCAN+rVV10": {"on_each_member's_sign": {"agree": 4, "disagree": 0}, "on_each_pair's_order": {"agree": 2, "disagree": 0, "too_close_to_tell": 4}, "mean_difference": 0.4, "mean_absolute_difference_as_percent_of_the_mean_size": 2.3, "mean_absolute_difference_in_changes_between_members_as_percent_of_their_mean_size": 46.2}, "PBEsol against r²SCAN+rVV10": {"on_each_member's_sign": {"agree": 4, "disagree": 0}, "on_each_pair's_order": {"agree": 2, "disagree": 0, "too_close_to_tell": 4}, "mean_difference": 0.9, "mean_absolute_difference_as_percent_of_the_mean_size": 5.3, "mean_absolute_difference_in_changes_between_members_as_percent_of_their_mean_size": 46.2}, "LDA against r²SCAN+rVV10": {"on_each_member's_sign": {"agree": 4, "disagree": 0}, "on_each_pair's_order": {"agree": 2, "disagree": 0, "too_close_to_tell": 4}, "mean_difference": 0.1, "mean_absolute_difference_as_percent_of_the_mean_size": 0.6, "mean_absolute_difference_in_changes_between_members_as_percent_of_their_mean_size": 46.2}, "HSE06 against r²SCAN+rVV10": {"on_each_member's_sign": {"agree": 4, "disagree": 0}, "on_each_pair's_order": {"agree": 2, "disagree": 0, "too_close_to_tell": 4}, "mean_difference": -0.25, "mean_absolute_difference_as_percent_of_the_mean_size": 1.5, "mean_absolute_difference_in_changes_between_members_as_percent_of_their_mean_size": 30.8}}}]}